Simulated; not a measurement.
{"formula": "Ba3Zn2Ge4", "space_group": "C2/m", "property": "relaxed structure and formation energy", "method": {"name": "r²SCAN", "program": "dft", "known_error": "On alloys and other crystals with few anions or none in our tests, it missed measured formation enthalpies by 0.05 eV per atom and volumes by 1.5% on average. Its competing phases and elements may have used any of our builds. Put on one zero, their energies agreed within 0.13 meV per atom in nine of ten, but about one magnetic run in fifty ended in another state."}, "notes": ["A learned potential took the relaxation's first steps, and DFT finished it. No distortion of lower symmetry was looked for, except any that an order of spins or orbitals brings, so the crystal may be unstable against one.", "The hull is built from a list of measured and predicted phases of these elements, in the same method. Most of those were relaxed by a learned potential and then loosely by DFT, which in a few left the potential's cell as it was.", "The states at the Fermi level are averaged over about 0.1 eV.", "A label such as Ba1 counts that element's sites, in the structure's order.", "The formation energy is relative to bcc Ba, hcp Zn and diamond Ge.", "Our list of phases has no other structure of this formula, so none was compared."], "values": {"formation_energy_eV_per_atom": -0.62, "energy_above_hull_meV_per_atom": 0, "cohesive_energy_eV_per_atom": 3.35, "band_gap_eV": 0.0, "states_at_fermi_level_per_eV_per_atom": 0.22, "unenhanced_sommerfeld_coefficient_mJ_per_K2_per_mol_of_atoms": 0.53, "density_g_per_cm3": 5.6, "volume_Å3_per_atom": 27.48, "magnetic_order": "none", "dimensions_of_bonding": 3, "is_polar": false, "nearest_neighbours_Å": {"Zn–Ge": 2.48, "Ba–Ge": 3.46, "Ba–Zn": 3.48}, "neighbours": {"Ba1": "8 Ge (4 at 3.46, 2 at 3.56 and 2 at 3.66 Å), 4 Zn at 3.63 Å and 6 Ba (4 at 4.28 and 2 at 4.38 Å)", "Ba2": "4 Zn (1 at 3.48, 1 at 3.49 and 2 at 3.58 Å), 8 Ge at 3.49 to 3.61 Å and 6 Ba (2 at 4.28, 2 at 4.38 and 2 at 4.48 Å)", "Zn": "3 Ge (2 at 2.48 and 1 at 2.49 Å) and 6 Ba at 3.48 to 3.63 Å", "Ge1": "2 Zn at 2.48 Å, 1 Ge at 2.58 Å and 6 Ba (2 at 3.54, 1 at 3.55 and 3 at 3.56 Å)", "Ge2": "1 Zn at 2.49 Å, 2 Ge at 2.60 Å and 6 Ba at 3.46 to 3.66 Å"}, "lowest_mixture_of_other_formulas": [{"formula": "BaZnGe", "space_group": "P6_3/mmc", "share_of_atoms": 0.667, "formation_energy_eV_per_atom": -0.596, "structure_is_from": "the Materials Project"}, {"formula": "BaGe2", "space_group": "Pnma", "share_of_atoms": 0.333, "formation_energy_eV_per_atom": -0.631, "structure_is_from": "the Materials Project"}], "energy_above_that_mixture_meV_per_atom": -12}, "structure": {"cell": {"a": 12.518, "b": 4.378, "c": 9.037, "beta": 92.9}, "sites": [["Ba", "2a", 0, 0, 0], ["Ba", "4i", 0.3389, 0, 0.3286], ["Zn", "4i", 0.3865, 0, 0.7127], ["Ge", "4i", 0.061, 0, 0.3895], ["Ge", "4i", 0.2876, 0, 0.9451]], "relaxed_in": "r²SCAN", "before_relaxation": {"source": "a calculated one from the Alexandria database", "space_group": "C2/m", "cell": {"a": 12.563, "b": 4.439, "c": 9.115, "beta": 93.57}, "sites": [["Ba", "2a", 0, 0, 0], ["Ba", "4i", 0.3386, 0, 0.3291], ["Zn", "4i", 0.3858, 0, 0.7127], ["Ge", "4i", 0.0604, 0, 0.3893], ["Ge", "4i", 0.2881, 0, 0.9475]]}}, "notes_on_the_results": {"notes": ["The relaxed crystal is itself among the listed phases, one from Alexandria.", "No moments survive from a start with parallel spins.", "Its electrons could fill whole bands, but these overlap the next by at least 0.80 eV."]}, "run_times": {"relaxation_and_ground_state": ["The learned potential PET-MAD, first guess at the structure, which DFT may not use (9 atoms): 15 s on 4 vCPUs (Intel Xeon).", "r²SCAN single point, 3 runs (9 atoms): from 14 s (128 k-points, light settings) to 27 s (48 k-points, spin-polarised) on 4 vCPUs (AMD EPYC), summing to 66 s.", "r²SCAN single point (9 atoms, 384 k-points): 9 s on 16 vCPUs (Intel Xeon).", "r²SCAN relaxation (9 atoms, 144 k-points, 6 steps): 16 s on 16 vCPUs (AMD EPYC).", "r²SCAN single point with band energies (9 atoms, 200 k-points, bands at 252 k-points): 28 s on 16 vCPUs (AMD EPYC).", "r²SCAN single point with band energies, 2 runs (9 atoms, 200 k-points): 21 s (bands at 20 k-points) and 21 s (bands at 15 k-points) on 4 vCPUs (AMD EPYC).", "Together these used 22 vCPU-minutes."]}}